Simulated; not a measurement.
{"formula": "TiV2Sn", "space_group": "P4_2/mmc", "property": "electric field gradients and quadrupole couplings", "method": {"name": "r²SCAN", "program": "dft", "known_error": "In our tests on 74 crystals, none a known magnet or with a U, 83 quadrupole couplings lay typically 10% from the measured ones, but small ones can be far off, and in four salts with nearly degenerate d orbitals Fe's Mössbauer splittings were mostly 1.6 to 3 times too large."}, "notes": ["The gradients are for atoms at rest. Vzz is the tensor's principal value of largest size. A coupling is the size of eQVzz/h, for the isotope's tabulated quadrupole moment Q (Stone, IAEA, INDC(NDS)-0833, 2021).", "Spin–orbit coupling is left out, which can move the gradients at and beside Sn. In our tests it moved some heavy elements' by next to nothing, and Bi's in Bi₂Se₃ by over half.", "The gradients are those of the magnetic state, whose order, uneven filling of the orbitals or slight distortion can give a site a gradient or an asymmetry that the structure's symmetry forbids. Where it makes a site's atoms differ, the largest is given. An NQR line leaves out the hyperfine field of that order, which would split it.", "The remaining notes are on the crystal's structure and ground state.", "r²SCAN can give a metal moments that are too large, or that the real one lacks, and can choose the wrong order.", "r²SCAN's large moments on V made several metals' volumes over 5% too large in our tests."], "caution": "Some of these results are doubtful; see the notes after them.", "structure": {"cell": {"a": 5.107, "c": 5.141}, "sites": [["Ti", "2e", 0, 0, 0.25], ["V", "4k", 0.2436, 0.5, 0.5], ["Sn", "2c", 0, 0.5, 0]], "relaxed_in": "r²SCAN", "starting_structure": "a calculated one from the Open Quantum Materials Database"}, "values": {"sites": {"Ti": {"Vzz_1e21_V_per_m2": 1.52, "asymmetry": 0.27, "isotope": "49Ti", "quadrupole_coupling_size_MHz": 9.08, "highest_NQR_line_MHz": 1.93}, "V": {"Vzz_1e21_V_per_m2": -2.23, "asymmetry": 0.35, "Vzz_axis": "at right angles to c", "isotope": "51V", "quadrupole_coupling_size_MHz": 2.81, "highest_NQR_line_MHz": 0.594}, "Sn": {"Vzz_1e21_V_per_m2": -4.97, "asymmetry": 0.43}}}, "ground_state": {"method": "r²SCAN", "program": "dft", "energy_above_hull_meV_per_atom": 118, "magnetic_order": "antiferromagnetic"}, "notes_on_the_results": {"notes": ["By Löwdin's projections, V's d orbitals hold 3.96 electrons, and dxy + dx²−y² − (dxz + dyz)/2 − dz² is −0.22, with z along the axis of Vzz. These counts move charge from anions to cations, so they compare only between sites with like neighbours, and to about 0.03 electron. A positive imbalance makes Vzz more positive, but uneven p orbitals, which aren't counted, often outweigh it.", "At Ti and Sn, a coarser mesh of k-points may change the gradient by up to a quarter, or by 0.04 × 10²¹ V/m² where it is small.", "The remaining notes are on the crystal's structure and ground state.", "The crystal lies 118 meV per atom above another structure of this formula, one from our own calculations in space group Fm-3m.", "In its magnetic order, a distortion strains the crystal by up to 1.6% and shifts atoms by up to 0.08 Å, which is averaged out in the structure that is given."]}, "run_times": {"this_property": ["r²SCAN single point with electric field gradients, 2 runs (8 atoms, spin-polarised): 2.1 min (1,400 k-points) and 3.2 min (2,816 k-points) on 16 vCPUs (Intel Xeon).", "r²SCAN single point (8 atoms, 640 k-points, spin-polarised): 79 s on 16 vCPUs (Intel Xeon).", "Together these used 1.8 vCPU-hours."]}}